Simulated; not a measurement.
{"property": "capture of carriers at a defect's level", "host": "α-Al₂O₃", "formula": "Al2O3", "space_group": "R-3c", "defect": "a vacancy of O next to an interstitial H", "symbol": "v_O–H_i", "level": "(+3/+2)", "series": ["Capture at the levels of v_O–H_i in α-Al₂O₃", "Capture at the (+3/+2) level of v_O in α-Al₂O₃, alone and with a neighbouring defect", "Capture at the (+3/+2) level of H_i in α-Al₂O₃, alone and with a neighbouring defect"], "method": "Every value is calculated by DFT, and not measured, in our plane-wave PAW DFT code. Each is under its method's name: the screened hybrid HSE06; DD-r²SCAN, which is r²SCAN with a share of 1/ε∞ = 0.322 of unscreened exact exchange; the middle-range hybrid HISS; or plain r²SCAN, whose gap is too narrow. The cell has 190 sites, on r²SCAN's lattice, with one mean-value k-point and smooth cutoffs centred on 510 eV (HSE06 and HISS) and 540 eV (DD-r²SCAN and r²SCAN). Each charge's start came from a search of many sites, shapes and spins in r²SCAN and HSE06, on an earlier build. HSE06 relaxed those starts. To find two states that a downhill path joins, one charge's structure is then given the other charge and relaxed. Each method relaxed both states at those spins, and followed each along the line through the minima, with closed shells kept unpolarised. Lower electronic states were searched for at both minima's structures, and not at the other points. The points take a looser SCF tolerance than the default, which moved a test's energy by under 0.2 meV. Where the carrier leaves its orbital on the defect, the difference of the two curves is extended as a straight line. Levels have Kumagai and Oba's correction (Phys. Rev. B 89, 195205), and count from that method's own band edges. The ions beyond the cell are added, as a second vibration that a point charge displaces, to the relaxation energies, Huang–Rhys factors, light, barriers and cross-sections. Cross-sections follow Alkauskas, Yan and Van de Walle (Phys. Rev. B 90, 075202), on each method's anharmonic curves. All take HSE06's electron–phonon coupling with the bands within 26 meV of the edge, uncorrected for the cell's charge, and a point charge's Sommerfeld factor at HSE06's harmonic mean mass. That analysis is by our own code. There is no spin–orbit coupling, dispersion term, vibrational entropy or narrowing of the gap by vibrations.", "lab_check": {"result": "This kind missed most of the marks that were set before it was compared with measurements. Only its levels passed. The figures are HSE06's, mostly for Si, Ge and GaN, and no gate oxide or silicon nitride was checked.", "levels": "Passed in HSE06 and DD-r²SCAN, and missed in the other two. 55 of 57 were found, and missed by 0.13 eV on average (10% of the gap), and by up to 0.67. DD-r²SCAN's missed by 0.13, HISS's by 0.18 and r²SCAN's by 0.28. Differences within a host missed by 0.14 eV, which is 90% of their mean size, though those over 0.2 eV had the right sign in 93% of pairs. The only three in oxides (Ga₂O₃ and ZnO) were all about 0.4 eV too shallow (34 to 71% of their depth). HSE06's gaps of GaN and AlN are 8% too narrow, and the other hybrids' 5 to 16% too wide. Oxides' gaps may be further off.", "relaxation_energies": "Missed. 20 were too large by 0.17 eV on average (53% of the measured mean), as an offset and not a factor, and the other hybrids' were larger still. In GaN about 0.07 eV of that comes from how the measured ones are defined. Changes within a host were good to 28%, and those over 0.1 eV had the right sign in 96% of pairs. Ten phonon energies were 37% too low, largely as they leave out the ions beyond the cell.", "light": "Missed. All 16 energies were too low, by 0.45 eV on average (17%; DD-r²SCAN's missed by 12% and HISS's by 11%) and by up to 1.3 in ZnO, though changes over 0.2 eV within a host all had the right sign. Ten widths in GaN were within 11% on average, but their order was unreliable.", "cross_sections": "Missed badly. 30 of 44 got a value. The 16 that release under three times their relaxation energy were off by a median factor of 10, and by up to 10⁵. The other 14 were off by a median factor of about 6,000, and by up to 10¹⁰ or more, nearly all too low, as were all 7 at attractive centres.", "barriers": "Missed. The cross-sections' own had a value for only 11, which missed by 0.02 eV on average, or as much as their size. Of the 16 classical barriers on the curves, 8 were under 0.1 eV, and the rest were 0.12 to 2.3 eV. So a high barrier or a small cross-section here doesn't show that the real capture is slow."}, "known_error": "A random sample, of 69 levels of 25 defects, was repeated in HSE06 in a cell about twice as large, at one k-point. In gaps over 2 eV the levels moved by 0.3% of the gap on average, the relaxation energies by 1.5% of their mean and the barriers by 5% of theirs. In narrower gaps those were 1.3%, 7% and 27%, the last mostly in a few cases. Cross-sections typically moved under twofold, but at worst by over 10⁵ (in Ge). By the later, fuller set of those repeats, about one in nine distances between the minima, and one in seven Huang–Rhys factors, moved by 10% or more. Searching 26 crossings in all coordinates changed their barriers by about 20% of their mean, and lowered 5 by over 0.1 eV. In a small cell, VASP's HSE06 repeated 172 sums of the two relaxation energies to 0.3% of their mean in the wider gaps, and to 0.5% in the narrower. In one more it ended in another electronic state, and was 55% higher. A barrier that rests on an extended curve is rough. Searching 61 defects again, with three times the random moves, found a lower state at 7 of their 183 stable charges (4%).", "definitions": "Q is the mass-weighted distance along the straight line from the higher charge's minimum (x = 0) to the lower's (x = 1). A charge's relaxation energy is its energy at the other's structure above its own minimum. Its phonon energy is from the cell's curvature along Q about that minimum, and its Huang–Rhys factor counts the phonons in its relaxation. A barrier on the curves is the least classical energy at which the two states meet, with the carrier at its band's edge. Tunnelling or a crossing off the line can make a real activation energy far lower, and a repulsive centre's field adds to it. Marcus's is (released − λ)²/4λ, for the mean relaxation energy λ, where the two are within twofold. A capture is inverted if it releases more than the final charge's relaxation energy. Light's energies are vertical ones, between the level and that band's edge. They're given where they lie in the gap and both charges keep the carrier on the defect, and don't show that it glows. A width is at half height, for a Gaussian. It takes one vibration along the line for all those in the cell, and so is narrower than they would give wherever soft and stiff ones both take part. A cross-section is for direct capture by many phonons alone, into one final structure, and is the coefficient over √(3kT/m), with the density-of-states mass. It leaves out capture through excited or hydrogen-like states, other vibrations, Auger capture and light, so a real one can be far larger. The carrier is taken to be in its band, though many oxides trap holes by themselves. A host's atom between the sites, with an empty site beside it, has sometimes just swung aside by about 1 Å, with its bonds whole. A small v is a vacancy.", "notes_with_values_in_HSE06_unless_they_name_another_method": ["Some of these results are doubtful; see the notes after them."], "band_gap_eV": {"HSE06": 8.11, "DD-r²SCAN": 10.15, "HISS": 9.45, "r²SCAN": 7.15}, "level_above_valence_band_eV": {"HSE06": 3.72, "DD-r²SCAN": 4.79, "HISS": 4.44, "r²SCAN": 2.85}, "distance_between_the_minima_u½Å": {"HSE06": 2.1, "DD-r²SCAN": 2.08, "HISS": 2.11, "r²SCAN": 2.08}, "longest_move_of_an_atom_Å": {"HSE06": 0.24, "DD-r²SCAN": 0.23, "HISS": 0.24, "r²SCAN": 0.24}, "part_of_each_relaxation_energy_from_ions_beyond_the_cell_eV": 0.39, "states": [{"charge": 3, "net_spin_μB": 0, "structure_in_HSE06": "One Al lies between the sites, with 6 O at 1.80 to 2.06 Å. One H lies between the sites, with 1 O at 0.98 Å. A 4-fold site of O is empty, 3.19 Å from the Al and 2.68 Å from the H. The two empty sites are 1.97 Å apart. Those two atoms are 2.48 Å apart.", "relaxation_energy_eV": {"HSE06": 1.73, "DD-r²SCAN": 1.8, "HISS": 1.83, "r²SCAN": 1.69}, "phonon_energy_meV": {"HSE06": 51, "DD-r²SCAN": 53, "HISS": 53, "r²SCAN": 51}, "Huang_Rhys_factor": {"HSE06": 30.0, "DD-r²SCAN": 30.0, "HISS": 31.0, "r²SCAN": 29.0}}, {"charge": 2, "net_spin_μB": 1, "structure_in_HSE06": "One Al lies between the sites, with 6 O at 1.80 to 2.07 Å. One H lies between the sites, with 1 O at 0.98 Å. A 4-fold site of O is empty, 3.20 Å from the Al and 2.68 Å from the H. The two empty sites are 1.97 Å apart. Those two atoms are 2.47 Å apart.", "relaxation_energy_eV": {"HSE06": 1.67, "DD-r²SCAN": 1.72, "HISS": 1.75, "r²SCAN": 1.65}, "phonon_energy_meV": {"HSE06": 50, "DD-r²SCAN": 51, "HISS": 51, "r²SCAN": 50}, "Huang_Rhys_factor": {"HSE06": 29.0, "DD-r²SCAN": 30.0, "HISS": 30.0, "r²SCAN": 29.0}}], "electron_capture": {"reaction": "v_O–H_i(+3) + e⁻ → v_O–H_i(+2)", "centre": "attractive", "energy_released_eV": {"HSE06": 4.39, "DD-r²SCAN": 5.36, "HISS": 5.0, "r²SCAN": 4.31}, "barrier_rests_on_an_extended_curve_in": "HSE06, DD-r²SCAN and r²SCAN", "barrier_on_the_curves_eV": {"DD-r²SCAN": "over 2.5"}, "Marcus's_barrier_eV": {"HSE06": 1.07, "DD-r²SCAN": 1.83, "HISS": 1.44, "r²SCAN": 1.04}, "emitted_light_eV": {"HSE06": 2.72, "DD-r²SCAN": 3.63, "HISS": 3.25, "r²SCAN": 2.66}, "its_width_at_0_K_eV": {"HSE06": 0.75, "DD-r²SCAN": 0.77, "HISS": 0.77, "r²SCAN": 0.75}, "absorbed_light_that_frees_the_carrier_eV": {"HSE06": 6.12, "DD-r²SCAN": 7.16, "HISS": 6.84, "r²SCAN": 5.99}, "doubts_on_the_cross_section": "An attractive centre often captures much faster through its hydrogen-like states.", "direct_multiphonon_cross_section_at_300_K_cm²": {"HSE06": 9.1e-22, "DD-r²SCAN": "under 1e-24", "HISS": 1.1e-24, "r²SCAN": 1.9e-21}, "in_HSE06": {"coupling_eV_per_u½Å": 0.14, "coupling_taken_at": "v_O–H_i(+2)", "Sommerfeld_factor_at_300_K": 30.0, "coefficient_at_300_K_cm³_per_s": 1.7e-14, "cross_section_cm²": {"150 K": 3.5e-22, "450 K": 5.9e-21}, "its_activation_energy_near_300_K_eV": 0.09}}, "hole_capture": {"reaction": "v_O–H_i(+2) + h⁺ → v_O–H_i(+3)", "centre": "repulsive", "energy_released_eV": {"HSE06": 3.72, "DD-r²SCAN": 4.79, "HISS": 4.44, "r²SCAN": 2.85}, "Marcus's_barrier_eV": {"HSE06": 0.6, "DD-r²SCAN": 1.3, "HISS": 0.98, "r²SCAN": 0.21}, "emitted_light_eV": {"HSE06": 2.0, "DD-r²SCAN": 2.99, "HISS": 2.61, "r²SCAN": 1.16}, "its_width_at_0_K_eV": {"HSE06": 0.77, "DD-r²SCAN": 0.8, "HISS": 0.81, "r²SCAN": 0.76}, "absorbed_light_that_frees_the_carrier_eV": {"HSE06": 5.39, "DD-r²SCAN": 6.52, "HISS": 6.19, "r²SCAN": 4.49}, "doubts_on_the_cross_section": "A point charge overstates the repulsion of so heavy or weakly screened a carrier.", "direct_multiphonon_cross_section_at_300_K_cm²": {"HSE06": "under 1e-24", "DD-r²SCAN": "under 1e-24", "HISS": "under 1e-24", "r²SCAN": 3e-22}, "in_HSE06": {"coupling_eV_per_u½Å": 0.02, "coupling_taken_at": "v_O–H_i(+3)", "Sommerfeld_factor_at_300_K": 5.9e-06}}, "agreement_between_methods": {"the_level_lies": {"in the gap's lower half": "HSE06, DD-r²SCAN, HISS and r²SCAN"}, "the_lower_barrier_on_the_curves_is": {"the hole's": "HSE06, DD-r²SCAN, HISS and r²SCAN"}, "the_electron's_capture_is": {"inverted": "HSE06, DD-r²SCAN, HISS and r²SCAN"}, "the_hole's_capture_is": {"inverted": "HSE06, DD-r²SCAN, HISS and r²SCAN"}, "range_of_λ_among_the_hybrids_as_percent_of_its_mean": 5}, "atoms_in_HSE06": {"orbital_that_takes_the_carrier": "By Löwdin's projections at x = 0.5 and one k-point, which can make like atoms differ, it has 26% on Al2 (mostly p), 26% on Al3 (mostly p) and 12% on Al4 (mostly p), and 2% on the half of the atoms that is furthest from the defect.", "bonds_and_near_distances_that_change_most_Å_from_+3_to_+2": ["Al2–Al3 3.704 → 3.304", "Al2–Al4 3.892 → 3.569", "Al3–Al4 3.157 → 2.937", "O14–Al2 1.805 → 1.957", "Al3–O13 1.790 → 1.911", "Al7–O9 2.118 → 2.043", "Al4–O12 1.765 → 1.824", "O10–Al6 2.066 → 2.011", "O11–Al8 2.060 → 2.009"], "shortest_distances_between_a_vacancy's_neighbours_Å": ["Al–Al 3.16 → 2.94 (2.79 in the perfect crystal)", "Al–Al 3.43 → 3.37 (2.79 in the perfect crystal)", "Al–Al 3.70 → 3.30 (3.22 in the perfect crystal)", "Al–Al 3.89 → 3.57 (3.50 in the perfect crystal)", "Al–Al 4.28 → 4.21 (2.65 in the perfect crystal)", "Al–Al 4.83 → 4.66 (3.50 in the perfect crystal)"], "columns": "atom | place at x = 0, in Å from the defect's middle | move to x = 1, in Å | moments at x = 0 and 1, in μB | Bader charges likewise", "nearest_atoms": ["Al1 | -0.21 0.02 1.63 | 0.01 -0.01 0.00 | 0.00 0.01 | 2.58 2.58", "H1 | -0.09 -1.25 -0.50 | 0.01 0.00 0.01 | 0.00 0.00 | 0.63 0.63", "O1 | 0.51 -1.33 -1.27 | 0.01 -0.01 0.01 | 0.00 0.02 | -1.54 -1.55", "O2 | -1.06 -1.41 0.92 | 0.00 0.00 0.01 | 0.00 0.00 | -1.71 -1.71", "O3 | 1.45 -0.08 0.94 | 0.02 -0.02 0.03 | 0.00 0.01 | -1.72 -1.73", "O4 | -0.96 1.53 0.97 | 0.00 -0.03 0.00 | 0.00 0.02 | -1.72 -1.73", "O5 | -1.70 0.05 2.96 | -0.01 0.00 0.01 | 0.00 0.00 | -1.73 -1.74", "O6 | -1.63 0.01 -1.35 | -0.04 -0.01 0.00 | 0.00 0.03 | -1.70 -1.71", "O7 | 0.61 1.27 3.00 | 0.00 0.00 0.00 | 0.00 0.00 | -1.74 -1.74", "O8 | 0.50 -1.36 2.99 | 0.00 -0.01 0.01 | 0.00 0.00 | -1.73 -1.73", "Al2 | -0.32 2.91 -0.22 | 0.09 -0.18 -0.13 | 0.00 0.24 | 2.57 2.32", "Al3 | 2.40 1.36 -2.21 | -0.18 0.01 0.10 | 0.00 0.24 | 2.57 2.18", "Al4 | -0.35 -0.13 -2.65 | 0.04 0.07 0.08 | 0.00 0.13 | 2.58 2.54", "Al5 | 2.19 -1.37 -0.36 | 0.01 0.00 0.00 | 0.00 0.01 | 2.59 2.59", "O9 | 1.39 0.11 -3.27 | 0.01 -0.02 -0.06 | 0.00 0.04 | -1.72 -1.77", "O10 | 1.21 2.71 0.89 | 0.03 0.00 0.03 | 0.00 0.03 | -1.72 -1.73", "O11 | 3.07 0.01 -1.22 | 0.00 -0.01 0.00 | 0.00 0.02 | -1.72 -1.73", "Al6 | -0.26 2.79 2.34 | 0.01 0.00 -0.06 | 0.00 0.00 | 2.58 2.59", "O12 | -0.97 -1.58 -3.45 | 0.02 0.04 0.02 | 0.00 0.00 | -1.73 -1.72", "O14 | -1.00 4.05 1.00 | 0.05 -0.04 -0.06 | 0.00 0.00 | -1.73 -1.72", "Al7 | 2.18 1.37 -4.78 | -0.01 -0.01 0.05 | 0.00 0.00 | 2.58 2.59", "Al8 | 4.62 -0.05 -2.57 | -0.06 0.03 0.01 | 0.00 0.00 | 2.59 2.59"]}, "curves_in_HSE06": {"columns": "x | Q in u½Å | the cell's energy in eV above its own minimum, of v_O–H_i(+3) | of v_O–H_i(+2). Brackets mark a point that the curve leaves out, as one charge's electrons are changing their state there or before it, and a dash one that wasn't obtained.", "points": ["-1.33 | -2.80 | 2.611 | (6.293)", "-0.99 | -2.08 | 1.407 | (4.793)", "-0.66 | -1.37 | 0.607 | 3.409", "-0.32 | -0.67 | 0.144 | 2.205", "0.00 | 0.00 | 0.000 | 1.275", "0.25 | 0.52 | 0.086 | 0.722", "0.50 | 1.05 | 0.339 | 0.323", "0.75 | 1.57 | 0.755 | 0.081", "1.00 | 2.10 | 1.331 | 0.000", "1.33 | 2.79 | 2.318 | 0.143", "1.67 | 3.51 | 3.614 | 0.604", "2.02 | 4.24 | 5.159 | 1.403", "2.39 | 5.00 | 6.947 | 2.602"]}, "host_crystal": {"primitive_cell_Å": ["-4.7596 0.0000 0.0000", "2.3798 -4.1219 0.0000", "-2.3798 1.3740 4.3321"], "supercell_matrix": [[-2, -3, -1], [0, 2, -1], [3, 0, -1]], "nearest_image_Å": 12.7, "means_over_directions_in_r²SCAN": {"optical_permittivity": 3.1, "static_permittivity": 10.1, "mean_longitudinal_optical_phonon_meV": 108}, "masses_of_one_band_and_valley_in_HSE06": {"electron": {"density_of_states": 0.38, "harmonic_mean": 0.38}, "hole": {"density_of_states": 2.1, "harmonic_mean": 0.9}}}, "notes_on_the_results": {"notes_with_values_in_HSE06_unless_they_name_another_method": ["v_O–H_i(+2) is never the lowest charge (a negative U), by at least 1.70 eV: +3 and +1 are equal at 2.02 eV from the valence band's edge.", "In the search for starts this pair at +3 and +2 lay above its separated parts at every Fermi level, so there it isn't bound, and would last only while they can't move."]}, "run_times": ["HSE06 relaxation and search for lower electronic states in our DFT code, 3 runs (190 atoms): 22 to 29 s each on one H100.", "HSE06 in our DFT code: both charges' relaxations, the points of both curves, and the searches for lower electronic states (190 atoms): 193 s on one H100.", "HSE06 relaxation of the perfect supercell, and band edges in the primitive cell, in our DFT code (190 atoms): 22 s on one H200.", "HSE06 electron–phonon couplings with the band edges in our DFT code (190 atoms): 104 s on one H100.", "DD-r²SCAN in our DFT code: both charges' relaxations, the points of both curves, and the searches for lower electronic states (190 atoms): 264 s on one H100.", "DD-r²SCAN relaxation of the perfect supercell, and band edges in the primitive cell, in our DFT code (190 atoms): 14 s on one H200.", "HISS in our DFT code: both charges' relaxations, the points of both curves, and the searches for lower electronic states (190 atoms): 177 s on one H100.", "HISS relaxation of the perfect supercell, and band edges in the primitive cell, in our DFT code (190 atoms): 28 s on one H200.", "r²SCAN in our DFT code: both charges' relaxations, the points of both curves, and the searches for lower electronic states (190 atoms): 669 s on 32 vCPUs (AMD EPYC 9755).", "r²SCAN relaxation of the perfect supercell, and band edges in the primitive cell, in our DFT code (190 atoms): 12 s on 32 vCPUs (AMD EPYC)."]}